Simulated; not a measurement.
{"step": "Al(N(CH3)2)3* + CuI* → Al(N(CH3)2)3I* + Cu*", "face": "θ-CuAl₂(001)", "about": "Part of a network of reactions for the thermal atomic layer deposition of CuAl2 on itself. The slab was cut from the crystal at rev-vdW-DF2's lattice (a = 6.044, c = 4.870 Å), and is 7.1 Å thick, with its lowest 55% of atoms held and Al outermost. In rev-vdW-DF2 it had the lowest surface energy of 29 endings of 9 low-index faces that aren't polar, each in its smallest cell, at chemical potentials midway between those of the film's equilibria with its two neighbouring solids. In rev-vdW-DF2's tests of this slab with Cl, CO and an adatom, a finer k-mesh than the energies' moved an energy of adsorption by up to 0.07 eV (5.8%), a wider cell (where the site was the same) by 0.02 eV (1.8%), and more held layers by 0.10 eV (8.0%), where the percentages are of those energies' mean size. The film is taken to be this form of the crystal, though it may grow in another, or be amorphous.", "method": "Plane-wave PAW DFT in our DFT code. rev-vdW-DF2 made the structures and vibrations, from starts that learned potentials proposed, and r²SCAN+rVV10, optB88-vdW and RPBE are single points on those structures. optB88-vdW is close kin to rev-vdW-DF2, so their agreement shows little, and RPBE has no dispersion, so it binds large fragments too weakly. A star marks what is adsorbed. Each fragment is alone in its cell on a clean face, where a film that grows is crowded and rough. Energies are electronic, with no zero-point energy unless they say so. The slab is Al80Cu30, with its lowest 60 atoms held, in a cell of 1.83 nm² by 27.5 Å, with a dipole correction. Its k-mesh is 2×2 shifted for structures and 3×3 for energies, which are extrapolated from a Gaussian smearing of 0.2 eV. Each energy had a search for lower electronic states. rev-vdW-DF2's also tested for a magnet, and the other methods have spin only where it found one. Wavenumbers are with the slab held still, so by the reduced mass the stretch of a bond to one of its atoms is too low, by up to about half where that atom is much the lighter. Reactants and products are each at their lowest found, and apart, from runs that aren't among those timed here. For a metal complex that any cycle doses, a whole silane, H2, O2, O3 and N2O, that is only among the forms in which it lands from the gas. Atoms count as bonded within 1.22 times the sum of their covalent radii plus 0.1 Å, and hollows of different stacking aren't told apart.", "search": "The learned potential PET-MAD began 18 scans and 40 guesses with the bonds half made, and refined the lowest, which it also tried at 24 other places. Another learned potential climbed from 32 copies of the lowest tops. DFT tried 3 of the lowest paths, and a lower one may exist. Moves between sites and conformers are taken to be faster than the step. One calculator jumped between all these structures, which is the likely cause of any warning on its trajectory's energy.", "known_errors": ["Against 15 barriers of small molecules on Ru, Rh, Ir and NiAl, derived from measurements (three are those of functionals that match molecular beams, one of them RPBE), the mean absolute error was 0.41 eV (46% of the mean size) in rev-vdW-DF2, 0.50 (55%) in r²SCAN+rVV10, 0.35 (39%) in optB88-vdW and 0.16 (18%) in RPBE. On average rev-vdW-DF2 put the 7 from the gas 0.56 eV (77%) too low, the 5 splittings on the surface 0.29 eV (31%) too low and the 3 recombinations 0.28 eV (22%) too high. In rev-vdW-DF2, 29 differences between them of over 0.2 eV (0.87 on average) were 58% off, and 86% had the right sign. So rev-vdW-DF2 missed our pass mark (0.2 eV and 25%, with differences under 50% off and 85% right in sign). RPBE met it. Trends between faces are barely tested. No measured case had a halogen, a precursor or a large ligand, or was on Mo or a silicide.", "In all 26 whole reactions that were checked against tabulated enthalpies (of metal halides, carbonyls and RuO₄), all four methods put the way from the gaseous precursor to the film too far uphill, by a mean 1.6 to 1.9 eV a molecule (47% to 57% of the mean size). Their spread doesn't show this error, and how it's shared among the steps is unknown.", "A random 162 steps were searched again on PET-MAD alone, about three times as hard and from another seed. In rev-vdW-DF2 its top was over 0.1 eV lower (about 14% of a typical barrier) in 24, and that much higher in 11. Only 10 of the lower ones were converged saddles that lead to the products, and those were at most 0.5 eV lower.", "As a test of the program alone, VASP made r²SCAN+rVV10 single points on the same structures for 1099 steps of smaller fragments without spin. Its barriers differed from our DFT code's by a mean 0.004 eV (0.6% of their mean size), and by at most 0.03."], "outcome": "The top is a saddle that was converged on DFT's forces, with a negative curvature along its mode. DFT relaxations from its two sides gave the structures before and after it. Those could stop at 0.05 eV/Å, so either may be a shelf and no true minimum. It's the highest point of a path of several stages, not all of which DFT followed.", "top_above_the_reactants_eV": {"r²SCAN+rVV10": 1.52, "optB88-vdW": 1.24, "RPBE": 1.43}, "reaction_energy_eV": {"rev-vdW-DF2": 0.1, "r²SCAN+rVV10": -0.02, "optB88-vdW": 0.05, "RPBE": 0.56, "range": "0.58 eV, 318% of their mean size (0.12 eV without RPBE)", "signs": "too near zero to tell"}, "rates": {"about": "By transition-state theory, at kT/h over the highest in free energy of the top and the two sides, with no tunnelling, diffusion or count of equivalent paths. Where two fragments meet, a constant is per site, and is to be multiplied by both coverages. The adsorbate's atoms vibrate harmonically on a rigid slab, with imaginary modes and those under 50 cm⁻¹ raised to that, which understates the entropy of what is loosely bound.", "°C": [200, 300, 400], "forward": {"rev-vdW-DF2_zero_point_change_to_the_top_eV": 0.0, "rev-vdW-DF2_prefactor_over_the_top_at_300_°C_per_s": "5.3e+11", "log10_rate_constant_per_s": {"rev-vdW-DF2": [-2.1, 0.3, 2.0], "r²SCAN+rVV10": [-4.5, -1.7, 0.3], "optB88-vdW": [-1.5, 0.8, 2.4], "RPBE": [-3.5, -0.9, 1.0], "range": [3.0, 2.5, 2.1], "range_without_RPBE": [3.0, 2.5, 2.1]}}, "backward": {"rev-vdW-DF2_zero_point_change_to_the_top_eV": -0.07, "rev-vdW-DF2_prefactor_over_the_top_at_300_°C_per_s": "2.5e+13", "log10_rate_constant_per_s": {"rev-vdW-DF2": [3.4, 5.0], "r²SCAN+rVV10": [-2.3, 0.5, 2.4], "optB88-vdW": [1.4, 3.6, 5.1], "RPBE": [4.8, 6.4, 7.4], "range_without_RPBE": [3.7, 3.1, 2.7]}}}, "in_rev-vdW-DF2": {"apart": {"Al(N(CH3)2)3*": "Al to 3 Al; N to 1 Al (×2)", "CuI*": "Cu to 4 Al and 1 Cu; I to 1 Al", "Al(N(CH3)2)3I*": "Al to 2 Al; N to 1 Al (×3)", "Cu*": "Cu to 4 Al and 2 Cu"}, "along_the_path": {"before": {"eV_against_the_top_on_the_structures_mesh": -0.86, "parting_Cu29–I30_Å": 2.49, "forming_Al1–I30_Å": 6.7, "bonded": "Al to 3 Al; N to 1 Al (×2); Cu to 3 Al; I to 1 Al"}, "top": {"eV_against_the_top_on_the_structures_mesh": 0.0, "parting_Cu29–I30_Å": 2.52, "forming_Al1–I30_Å": 3.38, "bonded": "Al to 2 Al; N to 1 Al (×2); Cu to 3 Al"}, "after": {"eV_against_the_top_on_the_structures_mesh": -0.37, "parting_Cu29–I30_Å": 2.59, "forming_Al1–I30_Å": 2.67, "bonded": "N to 1 Al (×2); Cu to 3 Al"}}, "at_the_top": {"bonds_to_the_slab_Å": {"Al1–Al(s)": [2.88, 2.91], "N6–Al(s)": [2.01], "N15–Al(s)": [2.0], "Cu29–Al(s)": [2.42, 2.44, 2.55]}, "own_bonds_Å": {"Al1–N6": 2.02, "C2–N6": 1.48, "N6–C7": 1.49, "Al1–N15": 2.02, "C11–N15": 1.48, "N15–C16": 1.49, "Al1–N24": 1.82, "C20–N24": 1.45, "N24–C25": 1.45, "Cu29–I30": 2.52}, "bader_charge_e": -1.91, "bader_charges_e": {"Al1": 2.05, "C2": 0.29, "N6": -1.52, "C7": 0.28, "C11": 0.29, "N15": -1.52, "C16": 0.27, "C20": 0.35, "N24": -1.39, "C25": 0.35, "Cu29": -0.81, "I30": -0.47}, "work_function_eV": {"clean": 4.06, "with_it": 4.08}, "largest_move_of_a_slab_atom_Å": 0.65, "wavenumbers_cm-1": "81i 37 39 62 67 72 82 86 113 121 130 133 145 194 211 215 225 227 235 240 245 257 266 277 293 309 315 328 338 373 393 458 474 479 508 598 870 873 965 1004 1004 1055 1056 1057 1079 1080 1081 1116 1120 1121 1144 1190 1196 1245 1366 1369 1393 1398 1400 1404 1407 1415 1416 1419 1423 1423 1429 1436 1438 1441 1451 1469 2815 2827 2840 2856 2867 2868 2875 2878 2954 2957 2959 2961 2976 2998 3001 3004 3029 3041", "structure_Å": "Al1 0.00 0.00 2.80; C2 -3.07 -0.35 2.88; H3 -3.02 -0.42 3.98; H4 -4.01 0.17 2.62; H5 -3.11 -1.37 2.47; N6 -1.93 0.41 2.34; C7 -2.09 1.81 2.81; H8 -3.04 2.23 2.41; H9 -2.14 1.85 3.91; H10 -1.27 2.45 2.46; C11 2.04 -2.27 2.89; H12 3.08 -2.54 2.63; H13 1.94 -2.27 3.99; H14 1.36 -3.02 2.47; N15 1.73 -0.93 2.34; C16 2.80 -0.02 2.85; H17 3.79 -0.40 2.54; H18 2.68 0.99 2.44; H19 2.76 0.03 3.95; C20 0.96 2.13 4.50; H21 0.25 2.95 4.76; H22 1.73 2.12 5.30; H23 1.45 2.42 3.56; N24 0.29 0.85 4.39; C25 -0.43 0.55 5.61; H26 -0.97 -0.41 5.53; H27 -1.17 1.34 5.87; H28 0.26 0.47 6.47; Cu29 -1.96 -3.94 1.86; I30 -1.14 -2.94 4.02; Al(s) -1.55 0.20 0.38; Al(s) 1.38 -0.82 0.38; Al(s) -1.80 -5.51 0.00; Al(s) -3.93 -3.54 0.28; Al(s) -0.85 -2.67 0.13"}}, "notes": ["Whatever has over nine atoms other than H is in a wider cell than the rest. Each energy is taken against its own cell's clean slab."], "doubts": ["Some of these results are doubtful; see the notes after them."], "notes_on_the_results": {"doubts": ["Cu* moves distant atoms of the slab by up to 0.63 Å, so its energy may include a change of the face itself."]}, "run_times": ["a search for a fragment's poses with the learned potential PET-MAD (138 atoms): 2,027 s on 16 vCPUs (AMD EPYC).", "a search for a step's saddles with the learned potential PET-MAD (140 atoms): 1,984 s on 16 vCPUs (Intel Xeon).", "rev-vdW-DF2 search for a saddle and its ends in our DFT code, with the learned potential PET-MAD choosing the steps, 2 runs (140 atoms): 1,069 to 1,103 s each on 16 vCPUs (AMD EPYC, Intel Xeon).", "rev-vdW-DF2 relaxation of a slab in our DFT code (110 atoms): 31 s on 16 vCPUs (AMD EPYC).", "rev-vdW-DF2 single point on a slab in our DFT code, with a search for lower electronic states, 3 runs (110 to 140 atoms): 26 to 293 s each on 16 vCPUs (AMD EPYC).", "r²SCAN+rVV10 single point on a slab in our DFT code, with a search for lower electronic states, 2 runs (110 to 140 atoms): 165 to 303 s each on 16 vCPUs (AMD EPYC).", "optB88-vdW single point on a slab in our DFT code, with a search for lower electronic states, 2 runs (110 to 140 atoms): 61 to 107 s each on 16 vCPUs (AMD EPYC).", "RPBE single point on a slab in our DFT code, with a search for lower electronic states, 2 runs (110 to 140 atoms): 47 to 89 s each on 16 vCPUs (AMD EPYC).", "searches for saddles and their ends with a learned potential, and not DFT (140 atoms): 32 s on one shared H100.", "rev-vdW-DF2 force constants of an adsorbate by finite differences in our DFT code, 5 runs (140 atoms): 1,289 to 1,451 s each on 16 vCPUs (AMD EPYC, Intel Xeon)."]}